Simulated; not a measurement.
{"formula": "PrRhIn", "space_group": "P-62m", "property": "phonon-limited electrical resistivity", "method": {"name": "Harmonic phonons and their coupling to the electrons by linear response in r²SCAN, without spin–orbit coupling, and then the Boltzmann equation, whose result our own script scales to the converged plasma energy", "program": "our DFT code", "known_error": "In our tests it gave 0.35 to 1.6 times the measured resistivities of 37 compounds, and typically 0.85 times, but no crystal in those tests has 4f moments."}, "notes": ["The mesh of phonons stands for a supercell 12 Å wide. The electrons' smearing of 0.4 eV, with which the phonons were calculated, can hide a weak charge-density wave. For the sums over the Fermi surface, the phonons and their coupling were interpolated onto a much denser mesh.", "The resistivity that is given without an axis is the inverse of the conductivity's mean over directions, the mean free path is a mean too, and the plasma energy a root mean square.", "The 4f moments of Pr, which would scatter the carriers too, are left out.", "In our tests on 20 superconductors, λ in r²SCAN was typically 1.5 times the value inferred from experiment.", "The remaining notes are on the crystal's structure and ground state.", "A real form can lie above another if it is made at high pressure or temperature. DFT can also misrank two forms, as r²SCAN puts rutile above anatase, and hcp Co above bcc.", "Pr is calculated as trivalent, with its 4f electrons held in the core, so their moment and levels are left out. Its PAW file is pslibrary's, regenerated with an added f projector that was set by agreement with VASP."], "caution": "Some of these results are doubtful; see the notes after them.", "structure": {"cell": {"a": 7.628, "c": 4.064}, "sites": [["Pr", "3f", 0.4117, 0, 0], ["Rh", "1a", 0, 0, 0], ["Rh", "2d", "1/3", "2/3", 0.5], ["In", "3g", 0.7517, 0, 0.5]], "relaxed_in": "r²SCAN", "starting_structure": "a calculated one from the Materials Project"}, "values": {"resistivity_300K_microohm_cm": 71, "resistivity_by_axis_300K_microohm_cm": {"a": 92, "c": 49}, "resistivity_rise_300K_percent_per_K": 0.34, "resistivity_77K_microohm_cm": 15, "resistivity_of_8nm_wire_along_best_of_three_axes_300K_microohm_cm": 56, "current_weighted_mean_free_path_300K_nm": 2.9, "drude_lifetime_300K_fs": 6.0, "electronic_thermal_conductivity_by_wiedemann_franz_300K_W_per_m_K": 10, "plasma_energy_eV": 3.4, "plasma_energy_by_axis_eV": {"a": 2.9, "c": 4.2}, "root_mean_square_fermi_speed_1e6_m_per_s": 0.37, "states_of_both_spins_at_fermi_level_per_eV_per_atom": 0.72, "electron_phonon_coupling_lambda": 0.65, "transport_electron_phonon_coupling": 0.71, "phonon_energy_below_which_half_of_the_transport_coupling_lies_meV": 10, "phonon_energy_below_which_half_of_the_resistivity_at_77K_lies_meV": 9.4}, "ground_state": {"method": "r²SCAN", "program": "our DFT code", "energy_above_hull_meV_per_atom": 7, "magnetic_order_without_4f_moments": "none"}, "notes_on_the_results": {"notes": ["In μΩ cm, the resistivity is 1207 times the transport coupling, λ_tr, over the square of the plasma energy in eV, times 0.99 for how fully 300 K excites the phonons, and times 0.97 for the rest: the current favours the states that scatter least, and the bands change within kT of the Fermi level. The rise with temperature and the value at 77 K are by Ziman's formula, which at 77 K lay 10 to 80% above the full Boltzmann equation in our tests.", "The mean free path is so short that a real crystal's resistivity would begin to saturate, below the value given. The wire is a square one along c, the best of three directions at right angles, whose walls scatter every electron diffusely. Wires in other directions may differ: in our two tests on cubic metals, they gave up to 7% more in NiAl, and about twice as much in ReO₃.", "The mean free path isn't scaled to the converged plasma energy, and its convergence with the mesh for the Fermi surface wasn't checked. With an eighth of the points on the mesh for the Fermi surface, the resistivity comes out within 1%, and the wire's differs by 1%. The full mesh's density of states is within 3% of the converged one. The phonons' own mesh wasn't refined. At q = (0, 0, 0.5) and q = (0.5, 0, 0.5) in the reciprocal axes of the cell that is given, where a distortion would double the primitive cell, the phonons are merely interpolated, so an instability there could be missed.", "The remaining notes are on the crystal's structure and ground state.", "The crystal lies 7 meV per atom above another structure of this formula, one built by analogy with a form of PrRhAl, in space group Pnma."]}, "run_times": {"this_property": ["Our DFT code, r²SCAN single point, 2 runs (9 atoms): 9 s (54 k-points) and 20 s (588 k-points) on 4 vCPUs (AMD EPYC).", "Our DFT code, r²SCAN relaxation (9 atoms, 225 k-points, 5 steps): 19 s on 4 vCPUs (AMD EPYC).", "Our DFT code, r²SCAN relaxation (9 atoms, 588 k-points, 5 steps): 17 s on 16 vCPUs (AMD EPYC).", "Our DFT code, r²SCAN DFPT electron–phonon coupling with its ground state, Boltzmann resistivity and Eliashberg equations (9 atoms, 324 k-points, 12-point q-mesh, 6,144-point fine k- and q-mesh): 12 min on 60 vCPUs (Intel Xeon).", "Together these used 13 vCPU-hours."]}}